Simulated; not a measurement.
{"material": "monolayer GeSe on VS₂", "family": "contacts to monolayer semiconductors", "design": {"channel": "GeSe", "contact": "VS2", "face": null}, "system": "monolayer GeSe on VS₂", "channel": "GeSe", "contact": "VS₂", "contact_structure": "1T", "contact_face": "(0001)", "method": "One unstrained sheet on a slab of the contact, relaxed in r²SCAN+rVV10 by our DFT code, with 0.1 eV of Gaussian smearing, from a structure that the learned potential PET-MAD had chosen and relaxed. The free sheet's HSE06 band edges, with spin–orbit shifts from r²SCAN in VASP, are placed by the electrostatic potential at the sheet's innermost atoms. The values are the cells' weighted mean.", "check_against_measurements": {"summary": "Against published spectra of 18 monolayers on clean conductors (such as those of Bruix et al.), hole barriers were 0.20 eV off (root mean square, and 0.64 at worst), and the change from one channel to another 0.13 eV off, while three monolayer transistors' electron barriers (Xing et al. and Liu et al.) were 0.16 to 0.63 eV under the calculated ones. The change from one contact to another is much less sure: in those spectra it was 0.23 eV off, no better than predicting no change (0.20), and in devices, mostly of thicker flakes that were calculated as one sheet, it was 0.34 eV off against 0.42, a gain that rests on one laboratory's series, with only 5 of 14 large calculated changes measured at half their size or more. One more measured contact gave no result, as its relaxation didn't settle. A later comparison, with one spectrum each of MoSSe, WSSe, PtTe₂, phosphorene, arsenene and PbI₂ (such as that of Sakano et al.), was worse: their hole barriers were 0.38 eV off (0.73 for phosphorene), and a change of channel 0.41 eV, against 0.73 for predicting none. Beyond those, only the dichalcogenides of Mo and W, PtSe₂, InSe and GaSe were compared. The other properties, the metallic compounds and most of the other contacts weren't.", "properties": {"electron barrier": {"bar": "missed, with an error of 0.23 eV in a change of contact in spectra, against 0.20 for predicting no change, though it met the bar in devices and, over all the spectra, for a change of channel", "least_change_taken_as_resolved": "0.45 eV"}, "hole barrier": {"bar": "missed, with an error of 0.23 eV in a change of contact in spectra, against 0.20 for predicting no change, though it met the bar in devices and, over all the spectra, for a change of channel", "least_change_taken_as_resolved": "0.45 eV"}}, "failed": {"a barrier's change between two contacts, against spectra": "an error in a change of 0.23 eV, against a bar of 0.40 and 0.20 for predicting no change, though it beat that against devices"}}, "limits": "This is an ideal, clean and static contact to an undoped sheet, unlike a metal that is evaporated straight onto one. The free sheet's edges are moved rigidly, which leaves out the contact's screening of the gap and the mixing of their states. Barriers read from transistors can be far lower. Only pure Fe, Co and Ni have spin, and no charge density wave is looked for, though a contact's free top layer can relax into one. The sheet can shift one thin slab's work function by up to about 0.3 eV.", "definitions": "The electron barrier is the sheet's conduction edge less the Fermi level, and the hole barrier the Fermi level less its valence edge. The spacing is between the two facing planes of atoms. The work of separation parts the two without letting either relax.", "free_sheet": {"structure": "puckered", "lattice_A": [3.768, 4.628], "ionisation_energy_eV": 5.114, "electron_affinity_eV": 3.244}, "values": {"electron_barrier_eV": 1.747, "hole_barrier_eV": 0.123, "work_function_of_slab_underside_eV": 5.66, "vacuum_level_change_on_adding_sheet_eV": -0.583, "rigid_work_of_separation_J_per_m2": 0.364, "spacing_between_outer_planes_A": 3.21}, "cells": [{"contact_thickness": "2 layers", "contact_strains": [0.0251, -0.0309], "area_A2": 104.64, "weight": 1, "values": {"electron_barrier_eV": 1.747, "hole_barrier_eV": 0.123, "work_function_of_slab_underside_eV": 5.66, "vacuum_level_change_on_adding_sheet_eV": -0.583, "rigid_work_of_separation_J_per_m2": 0.364, "spacing_between_outer_planes_A": 3.21}, "largest_force_eV_per_A": 0.025, "structure_from_learned_potential": {"cell_A": [[0.0, 9.256, 0.0], [-11.305, 0.0, 0.0], [0.0, 0.0, 28.83]], "symbols": ["Ge", "Ge", "Se", "Se", "Ge", "Ge", "Se", "Se", "Ge", "Ge", "Se", "Se", "Ge", "Ge", "Se", "Se", "Ge", "Ge", "Se", "Se", "Ge", "Ge", "Se", "Se", "S", "S", "S", "S", "S", "S", "S", "S", "S", "S", "S", "S", "V", "V", "V", "V", "V", "V", "V", "V", "V", "V", "V", "V", "S", "S", "S", "S", "S", "S", "S", "S", "S", "S", "S", "S", "S", "S", "S", "S", "S", "S", "S", "S", "S", "S", "S", "S", "V", "V", "V", "V", "V", "V", "V", "V", "V", "V", "V", "V", "S", "S", "S", "S", "S", "S", "S", "S", "S", "S", "S", "S"], "positions_A": [[-10.599, 5.777, 19.216], [-8.723, 8.118, 21.805], [-10.606, 6.381, 21.678], [-8.729, 8.66, 19.335], [-10.611, 10.397, 19.157], [-8.725, 12.711, 21.83], [-10.612, 10.996, 21.631], [-8.729, 13.279, 19.371], [-6.852, 5.771, 19.184], [-4.949, 8.099, 21.816], [-6.842, 6.382, 21.647], [-4.94, 8.671, 19.354], [-6.834, 10.389, 19.152], [-4.974, 12.747, 21.813], [-6.836, 10.996, 21.621], [-4.953, 13.292, 19.34], [-3.071, 5.766, 19.157], [-1.198, 8.102, 21.818], [-3.071, 6.367, 21.634], [-1.198, 8.674, 19.352], [-3.068, 10.438, 19.271], [-1.172, 12.746, 21.815], [-3.072, 11.022, 21.734], [-1.188, 13.292, 19.341], [-5.756, 0.009, 15.955], [-8.572, 1.551, 15.961], [-0.082, 0.006, 15.96], [-2.925, 1.544, 15.961], [-5.754, 3.089, 15.952], [-8.567, 4.64, 15.945], [-0.085, 3.093, 15.961], [-2.925, 4.634, 15.972], [-5.747, 6.176, 15.955], [-8.568, 7.714, 15.942], [-0.093, 6.178, 15.96], [-2.923, 7.723, 15.968], [-4.783, 1.551, 14.497], [-7.611, 3.088, 14.492], [-10.434, 1.553, 14.502], [-1.951, 3.096, 14.514], [-4.786, 4.63, 14.503], [-7.603, 6.178, 14.485], [-10.435, 4.638, 14.499], [-1.96, 6.18, 14.515], [-4.783, 7.723, 14.503], [-7.614, 0.012, 14.495], [-10.43, 7.718, 14.495], [-1.953, 0.002, 14.507], [-6.642, 1.549, 13.042], [-9.473, 3.093, 13.046], [-0.994, 1.551, 13.057], [-3.812, 3.093, 13.054], [-6.639, 4.634, 13.041], [-9.473, 6.177, 13.04], [-0.996, 4.637, 13.058], [-3.815, 6.177, 13.057], [-6.639, 7.724, 13.044], [-9.473, 0.01, 13.046], [-0.994, 7.719, 13.055], [-3.814, 0.007, 13.052], [-5.652, 0.0, 9.913], [-8.479, 1.543, 9.913], [0.0, 0.0, 9.913], [-2.826, 1.543, 9.913], [-5.652, 3.085, 9.913], [-8.479, 4.628, 9.913], [0.0, 3.085, 9.913], [-2.826, 4.628, 9.913], [-5.652, 6.17, 9.913], [-8.479, 7.713, 9.913], [0.0, 6.17, 9.913], [-2.826, 7.713, 9.913], [-4.71, 1.543, 8.458], [-7.537, 3.085, 8.458], [-10.363, 1.543, 8.458], [-1.884, 3.085, 8.458], [-4.71, 4.628, 8.458], [-7.537, 6.17, 8.458], [-10.363, 4.628, 8.458], [-1.884, 6.17, 8.458], [-4.71, 7.713, 8.458], [-7.537, 0.0, 8.458], [-10.363, 7.713, 8.458], [-1.884, 0.0, 8.458], [-6.594, 1.543, 7.0], [-9.421, 3.085, 7.0], [-0.942, 1.543, 7.0], [-3.768, 3.085, 7.0], [-6.594, 4.628, 7.0], [-9.421, 6.17, 7.0], [-0.942, 4.628, 7.0], [-3.768, 6.17, 7.0], [-6.594, 7.713, 7.0], [-9.421, 0.0, 7.0], [-0.942, 7.713, 7.0], [-3.768, 0.0, 7.0]]}, "structure_after_dft": {"cell_A": [[0.0, 9.256, 0.0], [-11.305, 0.0, 0.0], [0.0, 0.0, 28.83]], "symbols": ["Ge", "Ge", "Se", "Se", "Ge", "Ge", "Se", "Se", "Ge", "Ge", "Se", "Se", "Ge", "Ge", "Se", "Se", "Ge", "Ge", "Se", "Se", "Ge", "Ge", "Se", "Se", "S", "S", "S", "S", "S", "S", "S", "S", "S", "S", "S", "S", "V", "V", "V", "V", "V", "V", "V", "V", "V", "V", "V", "V", "S", "S", "S", "S", "S", "S", "S", "S", "S", "S", "S", "S", "S", "S", "S", "S", "S", "S", "S", "S", "S", "S", "S", "S", "V", "V", "V", "V", "V", "V", "V", "V", "V", "V", "V", "V", "S", "S", "S", "S", "S", "S", "S", "S", "S", "S", "S", "S"], "positions_A": [[-10.579, 5.769, 19.036], [-8.725, 8.121, 21.636], [-10.603, 6.389, 21.509], [-8.73, 8.688, 19.17], [-10.623, 10.414, 19.007], [-8.725, 12.697, 21.667], [-10.629, 10.996, 21.49], [-8.726, 13.258, 19.218], [-6.866, 5.772, 19.037], [-4.952, 8.097, 21.648], [-6.849, 6.383, 21.51], [-4.947, 8.654, 19.187], [-6.827, 10.397, 18.989], [-4.966, 12.749, 21.631], [-6.824, 10.996, 21.468], [-4.953, 13.316, 19.165], [-3.076, 5.796, 19.002], [-1.195, 8.103, 21.638], [-3.072, 6.37, 21.495], [-1.199, 8.666, 19.175], [-3.078, 10.407, 19.073], [-1.18, 12.754, 21.62], [-3.071, 11.033, 21.548], [-1.19, 13.318, 19.149], [-5.752, 0.006, 15.887], [-8.572, 1.547, 15.9], [-0.075, 0.005, 15.885], [-2.914, 1.542, 15.884], [-5.753, 3.083, 15.895], [-8.563, 4.637, 15.873], [-0.079, 3.084, 15.894], [-2.921, 4.631, 15.902], [-5.741, 6.175, 15.892], [-8.564, 7.708, 15.879], [-0.09, 6.174, 15.892], [-2.919, 7.716, 15.909], [-4.773, 1.547, 14.437], [-7.61, 3.084, 14.429], [-10.424, 1.551, 14.42], [-1.935, 3.09, 14.446], [-4.782, 4.609, 14.44], [-7.577, 6.179, 14.42], [-10.427, 4.645, 14.434], [-1.965, 6.173, 14.44], [-4.77, 7.726, 14.436], [-7.607, 0.014, 14.43], [-10.412, 7.704, 14.432], [-1.937, -0.014, 14.442], [-6.641, 1.545, 12.985], [-9.466, 3.094, 12.982], [-0.99, 1.545, 12.991], [-3.811, 3.086, 12.992], [-6.634, 4.626, 12.982], [-9.467, 6.172, 12.979], [-0.994, 4.632, 12.993], [-3.814, 6.171, 12.997], [-6.632, 7.72, 12.983], [-9.466, -0.001, 12.982], [-0.992, 7.715, 12.992], [-3.811, 0.005, 12.992], [-5.652, 0.0, 10.086], [-8.479, 1.543, 10.086], [0.0, 0.0, 10.086], [-2.826, 1.543, 10.086], [-5.652, 3.085, 10.086], [-8.479, 4.628, 10.086], [0.0, 3.085, 10.086], [-2.826, 4.628, 10.086], [-5.652, 6.17, 10.086], [-8.479, 7.713, 10.086], [0.0, 6.17, 10.086], [-2.826, 7.713, 10.086], [-4.71, 1.543, 8.641], [-7.537, 3.085, 8.641], [-10.363, 1.543, 8.641], [-1.884, 3.085, 8.641], [-4.71, 4.628, 8.641], [-7.537, 6.17, 8.641], [-10.363, 4.628, 8.641], [-1.884, 6.17, 8.641], [-4.71, 7.713, 8.641], [-7.537, 0.0, 8.641], [-10.363, 7.713, 8.641], [-1.884, 0.0, 8.641], [-6.594, 1.543, 7.179], [-9.421, 3.085, 7.179], [-0.942, 1.543, 7.179], [-3.768, 3.085, 7.179], [-6.594, 4.628, 7.179], [-9.421, 6.17, 7.179], [-0.942, 4.628, 7.179], [-3.768, 6.17, 7.179], [-6.594, 7.713, 7.179], [-9.421, 0.0, 7.179], [-0.942, 7.713, 7.179], [-3.768, 0.0, 7.179]]}}], "notes_on_the_results": {"notes": ["in the slab's own method the sheet's valence edge lies at +0.00 eV from the Fermi level, so with 0.1 eV of smearing holes enter that band and hold the Fermi level there; the hole barrier uses HSE06's edge with its spin–orbit shift, which lies at −0.13 eV from that one"]}, "run_times": ["starting structure from the learned potential PET-MAD (96 atoms): 33 s on 16 vCPUs (Intel Xeon).", "r²SCAN+rVV10 relaxation in our DFT code (96 atoms): 190 s on 60 vCPUs (AMD EPYC).", "r²SCAN+rVV10 single point in our DFT code (96 atoms): 105 s on 60 vCPUs (AMD EPYC).", "r²SCAN+rVV10 single points on the whole and its two parts in our DFT code (96 atoms): 94 s on 60 vCPUs (AMD EPYC)."]}